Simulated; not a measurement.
{"formula": "TmAuGe", "space_group": "P6_3mc", "property": "Bader charges", "method": {"name": "r²SCAN, with Bader's analysis of the density", "program": "our DFT code", "known_error": "In our tests on ten compounds of lanthanides with 4f in the core, our DFT code's charge on the lanthanide was 0.03 to 0.08 e higher than VASP's, and no other element's differed by more."}, "notes": ["A Bader charge is not an oxidation state: in a salt it's usually smaller, and in an alloy it also counts how the atoms share the space.", "Our own script averages the atoms' charges, and gives any maximum of the density on a bond between two like atoms of a non-metal or metalloid to those atoms.", "Electrons between the atoms, as in an electride, count as an atom's unless the density has a maximum there.", "The values leave out spin–orbit coupling.", "The remaining notes are on the crystal's structure and ground state.", "Tm is calculated as trivalent, with its 4f electrons held in the core, so their moment and levels are left out. Its PAW file is pslibrary's, regenerated with an added f projector that was set by agreement with VASP.", "The ground state's values with spin–orbit coupling are our DFT code's without it, plus the changes that VASP finds in r²SCAN, since our DFT code can't add it with our PAW files that hold 4f electrons in the core."], "caution": "The crystal's structure or ground state is in some doubt; see the notes after the results.", "structure": {"cell": {"a": 4.401, "c": 7.199}, "sites": [["Tm", "2a", 0, 0, 0], ["Au", "2b", "1/3", "2/3", 0.2031], ["Ge", "2b", "1/3", "2/3", 0.7941]], "relaxed_in": "r²SCAN", "starting_structure": "a calculated one from the Materials Project"}, "values": {"mean_charges_e": {"Tm": 1.7, "Au": -1.22, "Ge": -0.48}, "mean_basin_volumes_Å3": {"Tm": 15.2, "Au": 25.0, "Ge": 20.1}}, "ground_state": {"method": "r²SCAN", "program": "our DFT code", "energy_above_hull_meV_per_atom": 0, "magnetic_order_without_4f_moments": "none"}, "notes_on_the_results": {"notes": ["The remaining notes are on the crystal's structure and ground state.", "Learned potentials relaxed some other structures of this formula and put them higher, and DFT didn't calculate them, so one may still be lower."]}, "run_times": {"this_property": ["Our DFT code, r²SCAN single point with Bader charges (6 atoms, 847 k-points): 21 s on 4 vCPUs (AMD EPYC)."]}}